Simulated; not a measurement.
{"formula": "MgNb2Co3Bi3", "space_group": "Cc", "property": "elastic stiffness", "method": {"name": "r²SCAN, from the stresses under strains of about 1% with the atoms relaxed, at 0 K", "program": "dft", "known_error": "In our tests of r²SCAN on semiconductors and insulators without moments, the bulk modulus was typically 6% from the measured one (167 crystals), and the shear modulus 4%, mostly too high (57)."}, "notes": ["The constants are the independent ones, in Voigt's notation, with x along a and y in the plane of a and b.", "The first three moduli are a polycrystal's, as Hill's means of Reuss's and Voigt's bounds, and they give the sound speeds and the Debye temperature. The hydrostatic bulk modulus is a single crystal's, in the limit of zero pressure. The minimum conductivity is Cahill's estimate of what vibrations alone would carry in the same solid fully disordered, at high temperature, and isn't the crystal's.", "An elastically stable crystal can still have unstable vibrations.", "The values leave out spin–orbit coupling.", "The remaining notes are on the crystal's structure and ground state.", "r²SCAN puts the magnetic metals Cr, Fe and Co too low in energy beside many of their compounds, so one that has been made can seem unstable, most of all where that element is among its competing phases."], "caution": "The crystal's structure or ground state is in some doubt; see the notes after the results.", "values": {"bulk_modulus_GPa": 128, "shear_modulus_GPa": 66.7, "young_modulus_GPa": 170, "poisson_ratio": 0.28, "elastically_stable": true, "elastic_constants_GPa": {"C11": 215, "C12": 80.5, "C13": 89.1, "C22": 212, "C23": 92.5, "C33": 204, "C44": 74.9, "C55": 75.1, "C66": 66.7, "C15": -13.2, "C25": 13.2, "C35": -1.2, "C46": 12.5}, "density_g_per_cm3": 10.0, "hydrostatic_bulk_modulus_GPa": 128, "bulk_modulus_bounds_GPa": [128, 128], "shear_modulus_bounds_GPa": [65.4, 67.9], "universal_anisotropy_index": 0.19, "bulk_over_shear_modulus": 1.92, "young_moduli_along_x_y_z_GPa": [163, 157, 148], "linear_compressibilities_along_x_y_z_per_TPa": [2.61, 2.6, 2.59], "longitudinal_sound_speed_km_per_s": 4.65, "transverse_sound_speed_km_per_s": 2.58, "mean_sound_speed_km_per_s": 2.87, "debye_temperature_K": 322, "minimum_lattice_thermal_conductivity_W_per_m_K": 0.78}, "structure": {"cell": {"a": 7.438, "b": 12.885, "c": 7.434, "beta": 109.5}, "sites": [["Mg", "4a", 0, 0.0861, 0], ["Nb", "4a", 0.0004, 0.2514, 0.4909], ["Nb", "4a", 0.4909, 0.0837, 0.4914], ["Co", "4a", 0.1018, 0.4162, 0.3603], ["Co", "4a", 0.1279, 0.2602, 0.8598], ["Co", "4a", 0.138, 0.0952, 0.385], ["Bi", "4a", 0.2348, 0.0811, 0.75], ["Bi", "4a", 0.2504, 0.254, 0.2387], ["Bi", "4a", 0.2559, 0.4223, 0.7422]], "relaxed_in": "r²SCAN", "starting_structure": "a calculated one from the Open Quantum Materials Database"}, "ground_state": {"method": "r²SCAN", "program": "dft", "energy_above_hull_meV_per_atom": 68, "magnetic_order": "none"}, "notes_on_the_results": {"notes": ["The remaining notes are on the crystal's structure and ground state.", "Spin–orbit coupling narrows the gap in r²SCAN little, if at all. In our tests on such compounds of Pb, Bi or Po, that gap was typically 20 to 30% narrower than HSE06's, which may itself be too wide."]}, "run_times": {"this_property": ["r²SCAN relaxation in a fixed cell for the elastic constants, 8 runs (18 atoms, 4×4×4 k-mesh, 4 steps): 25 to 98 s each on 16 vCPUs (Intel Xeon), summing to 6.8 min."]}}